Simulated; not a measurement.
{"material": "amorphous Ta₇₇Si₂₃ oxide", "family": "optical oxide films and glasses", "design": {"base": "Ta", "second": "Si", "second_percent": 23, "third": null, "third_percent": 0, "fourth": null, "fourth_percent": 0}, "nominal_atomic_percent": {"O": 70.46, "Si": 6.79, "Ta": 22.75}, "method": "The learned potential PET-MAD-S 1.6 cooled 6 melts of about 99 atoms (starting temperature 4200 to 4400 K) at 92 to 98 K/ps, with its pressure corrected to DFT's, to 45% of their starting temperature, and then to 300 K in a few ps. r²SCAN+rVV10 then relaxed each glass's atoms and volume at 0 K. Springs kept the hot anions from pairing. So fast a quench leaves more disorder than a real glass has, and the composition may really crystallise or unmix. VASP then calculated the cells in r²SCAN+rVV10 at one k-point, without spin. A cell counts as relaxed if no force is over 0.15 eV/Å. A learned potential proposes how the ions follow a strain or a field, and directions in which it slides are pinned. That can leave one cell's modulus a fifth too high. The moduli are Voigt's averages, an upper bound. Neighbours are counted within 1.32 times the cation's usual distance to its three nearest anions, and their means are over the cations. The mean bond length averages each kind of bond's median. The formation energy is from the elements' crystals and molecules, whose runs had their own cutoff and k-meshes, with no correction. The electrons' responses are plain r²SCAN's. The spectrum is of independent electrons on a finer mesh, with the empty bands raised by HSE06's shift. Tauc's line is fitted where α is 30,000 to 200,000 per cm, and no gap is given where it ends well below the cells' lowest transitions. The index is at 633 nm, from ε∞ in a finite field, with that spectrum's dispersion.", "check_against_measurements": {"summary": "Against measurements on dense films and bulk glasses of oxides and oxynitrides, this method's mean error, and its root-mean-square error in a change, were: density 1% low and 5% (45 cases); Young's modulus 18% low and 21% (29 cases); index 1% high and 3% (34 cases); dielectric constant κ 3% low and 37% (76 cases); Tauc gap 13% low and 23% (31 cases, and 1 with no value). Over amorphous materials of all sorts, they were 1% high and 2% for 50 bond lengths, and 1% high and 13% for 53 coordination numbers. No formation energy or thermal conductivity was compared.", "properties": {"density": {"bar": "met", "least_change_taken_as_resolved": "12%"}, "Young's modulus": {"bar": "missed, with an error in a change of 21% (23% among films), against a bar of 11% and 64% for predicting no change", "least_change_taken_as_resolved": "26%"}, "refractive index": {"bar": "missed, with an error in a change of 4.1% among films, against a bar of 3.5% and 19% for predicting no change", "least_change_taken_as_resolved": "7%"}, "dielectric constant κ": {"bar": "missed, with an error in a change of 37% (45% among films), against a bar of 15% and 90% for predicting no change", "least_change_taken_as_resolved": "57%"}, "Tauc gap": {"bar": "missed, with an error in a change of 23%, against a bar of 9% and 39% for predicting no change", "least_change_taken_as_resolved": "26%"}, "mean bond length": {"bar": "missed, with an error in a change of 2.7% among films, against a bar of 2% and 22% for predicting no change", "least_change_taken_as_resolved": "4%"}, "mean coordination number": {"bar": "missed, with an error in a change of 13% (15% among films), against a bar of 10% and 69% for predicting no change", "least_change_taken_as_resolved": "17%"}}}, "density_g_per_cm3": {"mean": 6.368, "standard_error": 0.122, "cells": 6}, "youngs_modulus_gpa": {"mean": 84.157, "standard_error": 2.383, "cells": 6}, "refractive_index": {"mean": 1.953, "standard_error": 0.021, "cells": 4}, "static_dielectric_constant": {"mean": 14.046, "standard_error": 0.872, "cells": 4}, "tauc_gap_ev": {"mean": 4.833, "standard_error": 0.023, "cells": 4}, "mean_coordination": {"mean": 5.142, "standard_error": 0.034, "cells": 6}, "mean_bond_length_angstrom": {"mean": 1.884, "standard_error": 0.003, "cells": 6}, "formation_energy_ev_per_atom": {"mean": -3.0, "standard_error": 0.004, "cells": 6}, "reuss_lower_bound_on_youngs_modulus_gpa": 78.295, "neighbours": {"O": {"Si": {"number": 0.381, "median_distance_angstrom": 1.623}, "Ta": {"number": 1.774, "median_distance_angstrom": 1.939}}, "Si": {"O": {"number": 4.0, "median_distance_angstrom": 1.623}}, "Ta": {"O": {"number": 5.478, "median_distance_angstrom": 1.939}}}, "spectrum": {"note": "Near and below the gap it includes the defect states that so fast a quench leaves.", "photon_energy_ev": [3.8, 4.3, 4.8, 5.3, 5.8, 6.3, 6.8, 7.3, 7.8], "epsilon_2": [0.0, 0.0, 0.031, 0.606, 2.312, 3.999, 4.672, 4.447, 3.979]}, "notes_on_the_results": {"remarks": ["HSE06's highest filled and lowest empty levels at Γ, which may be a defect's, lie 4.74, 4.89, 5.07, 4.50 eV apart in the cells. It puts the six levels on each side of the gap 1.08 eV further apart, on average, than r²SCAN does.", "Tauc's line is fitted to the cells' mean r²SCAN spectrum of independent electrons, raised by that much, where α is 30,000 to 200,000 cm⁻¹. α first reaches 10,000 cm⁻¹ at 5.00 eV and 100,000 cm⁻¹ at 5.45 eV.", "The cells' own indices are 1.921, 1.967, 2.007, 1.916, and those cells' mean density is 6.258 g/cm³."]}, "run_times": ["melt and quench on the learned potential PET-MAD-S 1.6 (with VASP's single points, to correct its pressure), 3 runs (98 to 102 atoms): 12,726 to 13,471 s each on 4 vCPUs (AMD EPYC).", "r²SCAN+rVV10 relaxation in VASP, 6 runs (98 to 102 atoms): 336 to 1,389 s each on 16 vCPUs (AMD EPYC, Intel Xeon).", "r²SCAN response to a field in VASP, 4 runs (98 to 102 atoms): 1,606 to 3,065 s each on 16 vCPUs (AMD EPYC, Intel Xeon).", "r²SCAN response to a field in VASP (again, by damped steps, as the Born charges had missed their sum rule), 2 runs (98 atoms): 2,196 to 5,161 s each on 16 vCPUs (AMD EPYC, Intel Xeon).", "r²SCAN+rVV10 force constants in VASP, 4 runs (98 to 102 atoms): 528 to 658 s each on 16 vCPUs (AMD EPYC, Intel Xeon).", "r²SCAN+rVV10 elastic constants in VASP, 6 runs (98 to 102 atoms): 761 to 1,243 s each on 16 vCPUs (AMD EPYC, Intel Xeon).", "HSE06 levels in VASP, 4 runs (98 to 102 atoms): 198 to 298 s each on 16 vCPUs (AMD EPYC, Intel Xeon).", "r²SCAN optical spectrum in VASP, 4 runs (98 to 102 atoms): 565 to 1,127 s each on 16 vCPUs (AMD EPYC, Intel Xeon).", "melt and quench on the learned potential PET-MAD-S 1.6, 3 runs (98 to 102 atoms): 3,609 to 7,725 s each on 4 vCPUs (AMD EPYC, Intel Xeon)."]}